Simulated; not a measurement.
{"formula": "La2Ag2Au3", "space_group": "Cmcm", "property": "Bader charges", "method": {"name": "r²SCAN, with Bader's analysis of the density", "program": "our DFT code", "known_error": "In our tests on over 100 crystals, our DFT code's and VASP's mean charges of an element differed by 0.01 e in the median, and by about 0.3 e at most, in perchlorates, where our DFT code's match a calculation with all the electrons."}, "notes": ["Sites are numbered by element in the order of the structure's list, and are given only where an element's atoms differ by 0.05 e or more.", "A Bader charge is not an oxidation state: in a salt it's usually smaller, and in an alloy it also counts how the atoms share the space.", "Our own script averages the atoms' charges, and gives any maximum of the density on a bond between two like atoms of a non-metal or metalloid to those atoms.", "Electrons between the atoms, as in an electride, count as an atom's unless the density has a maximum there.", "The values leave out spin–orbit coupling."], "structure": {"cell": {"a": 4.175, "b": 19.851, "c": 8.043}, "sites": [["La", "4c", 0, 0.063, 0.25], ["La", "4c", 0, 0.845, 0.25], ["Ag", "8f", 0, 0.3088, 0.5491], ["Au", "4c", 0, 0.2276, 0.25], ["Au", "8f", 0, 0.4392, 0.0736]], "relaxed_in": "r²SCAN", "starting_structure": "a calculated one from the Alexandria database"}, "values": {"mean_charges_e": {"La": 1.65, "Ag": -0.23, "Au": -0.95}, "charges_of_unlike_sites_e": {"La1": 1.69, "La2": 1.62, "Au1": -0.77, "Au2": -1.04}, "mean_basin_volumes_Å3": {"La": 22.7, "Ag": 20.8, "Au": 26.5}}, "ground_state": {"method": "r²SCAN", "program": "our DFT code", "energy_above_hull_meV_per_atom": 28, "magnetic_order": "none"}, "run_times": {"this_property": ["Our DFT code, r²SCAN single point with Bader charges (14 atoms, 270 k-points): 15 s on 16 vCPUs (AMD EPYC)."]}}